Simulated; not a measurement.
{"formula": "Pb3MnCl8", "space_group": "C222", "property": "magnetic ground state among collinear orders", "method": {"name": "r²SCAN+U+rVV10 (U = 1.7 eV on Mn)", "program": "dft", "known_error": "On oxides and halides with a U in our tests, it told rightly whether a magnet has a net moment or is an antiferromagnet in 158 of 184, missed measured ordered moments by 0.3 μB on average, and gave an order to 10 of 11 that really have none. Its competing phases and elements may have used any of our builds. Put on one zero, their energies agreed within 0.13 meV per atom in nine of ten, but about one magnetic run in fifty ended in another state."}, "notes": ["The moments are spins alone, and a site's is that within a sphere whose radius is about 0.4 of its atom's shortest bond.", "The values with spin–orbit coupling rest on a further run, with no atom moved and the spins started along c. All the others leave it out.", "In our tests on five chlorides and bromides, the gap in r²SCAN with a U was up to 1.5 eV too narrow.", "With spin–orbit coupling a gap in r²SCAN+U+rVV10 is usually too narrow, so it needn't be nearer the real one than the gap without."], "caution": "Some of these results are doubtful; see the notes after them.", "values": {"magnetic_order": "ferromagnetic", "kind_of_order_is_decided_in_this_method": false, "net_moment_μB_per_formula_unit": 5.0, "magnetisation_T": 0.15, "site_moments_μB": {"Mn": 4.5}, "with_spin_orbit": {"sizes_of_spin_moments_μB": {"Mn": 4.5}, "net_spin_moment_μB_per_formula_unit": 5.0}, "without_it_on_the_same_k_points": {"sizes_of_spin_moments_μB": {"Mn": 4.5}, "net_spin_moment_μB_per_formula_unit": 5.0}, "list_of_orders": [{"order": "spins opposed in half of the Mn–Mn pairs at 7.10 Å and all at 8.17 Å", "energy_meV_per_magnetic_atom": -0.2}, {"order": "spins opposed in all of the Mn–Mn pairs at 7.10 Å and all at 8.17 Å", "energy_meV_per_magnetic_atom": -0.1}, {"order": "spins opposed in none of the Mn–Mn pairs at 7.10 Å and all at 8.17 Å", "energy_meV_per_magnetic_atom": -0.1}, {"order": "spins opposed in half of the Mn–Mn pairs at 7.10 Å and none at 8.17 Å", "energy_meV_per_magnetic_atom": -0.1}, {"order": "parallel spins", "energy_meV_per_magnetic_atom": 0}]}, "structure": {"cell": {"a": 7.932, "b": 11.784, "c": 8.166}, "sites": [["Pb", "2a", 0, 0, 0], ["Pb", "4k", 0.25, 0.25, 0.7436], ["Mn", "2d", 0, 0, 0.5], ["Cl", "4g", 0, 0.2454, 0], ["Cl", "4h", 0, 0.2156, 0.5], ["Cl", "8l", 0.2295, 0.0048, 0.7227]], "relaxed_in": "r²SCAN+U+rVV10 (U = 1.7 eV on Mn)", "starting_structure": "a calculated one from the Alexandria database"}, "ground_state": {"method": "r²SCAN+U+rVV10", "program": "dft", "energy_above_hull_meV_per_atom": 94}, "notes_on_the_results": {"notes": ["By their coarse meshes of k-points, the list's energies can be several meV off.", "The magnetic order is undecided, since the lowest states are too close to rank with confidence. One of them has opposed spins and no net moment, and the values are for another. The spins lie 7.1 Å or more apart and hardly couple, so they would be paramagnetic at all but the lowest temperatures.", "No state is clearly lower than this one, of those found from six collinear starts. The list's distances and energies, per Mn, are from rougher runs with fewer k-points, on the structure relaxed from parallel spins. With the full k-points, and relaxed only where that promised a gain, the best other state lies 0.2 meV per Mn lower. That is so slight that parallel spins are shown by convention. The list leaves out further states, from 0.0 up."]}}